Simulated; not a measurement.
{"formula": "Mg14FeAlO16", "space_group": "Pmmm", "property": "band gap and magnetic moments under pressure", "method": {"name": "r²SCAN+U (U = 2.5 eV on Fe), from cells of slightly less and more volume with the shape and atoms relaxed, at 0 K", "program": "dft", "known_error": "In our tests of r²SCAN on nine mostly stiff crystals without moments, the gap's dE/d ln V was on average 1.0 eV from the measured one and its dE/dP 7 meV per GPa, though a soft crystal's error per GPa can be many times that, and those tests say nothing of a magnet's slopes."}, "notes": ["The remaining notes are on the crystal's structure and ground state.", "In our tests on oxides, the gap in r²SCAN with a U missed measured ones by 0.5 eV on average, and was about as often too wide as too narrow.", "r²SCAN+U can choose the wrong magnetic order, or give one to a crystal that really has none."], "caution": "The crystal's structure or ground state is in some doubt; see the notes after the results.", "values": {"gap_slope_with_pressure_meV_per_GPa": 40.0, "gap_slope_with_log_volume_eV": -6.68, "least_direct_gap_slope_with_log_volume_eV": null, "log_moment_slope_with_log_volume": 0.04, "hydrostatic_bulk_modulus_GPa": 167}, "structure": {"cell": {"a": 4.194, "b": 8.402, "c": 8.45}, "sites": [["Mg", "1a", 0, 0, 0], ["Mg", "1c", 0, 0, 0.5], ["Mg", "2o", 0.5, 0.2514, 0], ["Mg", "2p", 0.5, 0.2504, 0.5], ["Mg", "2s", 0.5, 0, 0.2485], ["Mg", "2t", 0.5, 0.5, 0.2441], ["Mg", "4u", 0, 0.2525, 0.2453], ["Fe", "1e", 0, 0.5, 0], ["Al", "1g", 0, 0.5, 0.5], ["O", "1b", 0.5, 0, 0], ["O", "1d", 0.5, 0, 0.5], ["O", "1f", 0.5, 0.5, 0], ["O", "1h", 0.5, 0.5, 0.5], ["O", "2m", 0, 0.2378, 0], ["O", "2n", 0, 0.2631, 0.5], ["O", "2q", 0, 0, 0.2557], ["O", "2r", 0, 0.5, 0.2841], ["O", "4v", 0.5, 0.251, 0.2507]], "relaxed_in": "r²SCAN+U (U = 2.5 eV on Fe)", "starting_structure": "a calculated one from the Materials Project"}, "ground_state": {"method": "r²SCAN+U", "program": "dft", "energy_above_hull_meV_per_atom": 86, "band_gap_eV": 0.95, "magnetic_order": "antiferromagnetic"}, "notes_on_the_results": {"notes": ["With 2% less and more volume (steps of 0.02 in ln V), and the shape and atoms relaxed, in the same magnetic order, the pressure changes by +3.48 and −3.20 GPa, which is a bulk modulus of 167 GPa. Each 1% of volume changes a by 0.33%, b by 0.34% and c by 0.33%.", "The r²SCAN+U gap changes by +136 meV when squeezed and by −132 meV when stretched, so dE/d ln V is −6.68 eV and dE/dP is 40.0 meV per GPa.", "The least direct gap is given no slope, since the cell folds the bands of a smaller one.", "The integral of the spin density's size, which is 0.09 μB per atom, changes by −0.09% when squeezed and by +0.08% when stretched, so d ln m/d ln V is 0.04.", "The remaining notes are on the crystal's structure and ground state.", "The lowest calculated mixture of competing phases rests on the fitted energy of Fe, with which that metal's compounds are usually off by 0.1 eV for each of its atoms, and seldom by over 0.3. Alloys and other metal-rich compounds of Fe are left out in r²SCAN+U, and one of them might lower the mixture."]}, "run_times": {"this_property": ["r²SCAN+U relaxation in a fixed cell, 7 runs (64 atoms, 90 k-points, spin-polarised): from 84 s (1 step) to 6.7 min (4 steps) on 16 vCPUs, summing to 24 min.", "r²SCAN+U single point with band energies, 3 runs (64 atoms, 90 k-points, bands at 27 k-points, spin-polarised): 40 s to 5.5 min each on 16 vCPUs (AMD EPYC), summing to 7.1 min.", "Together these used 8.4 vCPU-hours."]}}